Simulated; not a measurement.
{"formula": "Cu2CoF9", "space_group": "C2/m", "property": "electronic permittivity and Born charges", "method": {"name": "HSE06 perturbation theory, with the ions held, on the structure from r²SCAN+U (U = 2.3 eV on Co), in its magnetic order", "program": "dft", "known_error": "In our tests of HSE06 on 15 magnetic insulators, beside four in which it gave no value or didn't finish, the electronic permittivity was typically 6% from the measured one, and no crystal's mean error was much over 10%, except in two compounds of Eu, whose values were 20 and 51% too high."}, "notes": ["The indices and the reflectance, at normal incidence, hold well below the gap and above the vibrations, and the polarisability is by Clausius and Mossotti's relation. A single permittivity is a mean over directions, and the single index and the reflectance follow from the mean electronic permittivity. The principal indices are listed lowest first, and the birefringence is their spread.", "Tensors have x along a and y in the plane of a and b, and a Born tensor is that of the atom at its site's listed position, with a row for each direction of the field. An element's sites are numbered in the structure's order.", "The remaining notes are on the crystal's structure and ground state.", "r²SCAN+U can choose the wrong magnetic order, or give one to a crystal that really has none.", "With a U, an order of the d orbitals can distort a crystal far more than it really does."], "caution": "Some of these results are doubtful; see the notes after them.", "values": {"electronic_permittivity": 3.74, "refractive_index": 1.93, "principal_refractive_indices": [1.93, 1.933, 1.937], "birefringence": 0.007, "reflectance_below_the_gap": 0.101, "electronic_polarisability_Å3_per_formula_unit": 18.0, "electronic_permittivity_tensor": [[3.75, 0, 0.01], [0, 3.73, 0], [0.01, 0, 3.73]], "born_charges_e": [{"site": "Cu", "mean": 3.71, "tensor": [[3.72, 0, 0.03], [0, 3.75, 0], [0.07, 0, 3.66]]}, {"site": "Co", "mean": 4.48, "tensor": [[4.35, 0, 0.23], [0, 4.43, 0], [0.15, 0, 4.65]]}, {"site": "F1", "mean": -1.32, "tensor": [[-2.28, 0, 1.26], [0, -0.45, 0], [1.16, 0, -1.24]]}, {"site": "F2", "mean": -1.28, "tensor": [[-0.87, 0.77, -0.63], [0.75, -1.76, 1.05], [-0.57, 0.97, -1.2]]}, {"site": "F3", "mean": -1.28, "tensor": [[-2.0, 0, 1.05], [0, -0.57, 0], [1.09, 0, -1.28]]}, {"site": "F4", "mean": -1.37, "tensor": [[-0.95, -0.68, -0.6], [-0.67, -1.71, -0.97], [-0.62, -1.03, -1.44]]}]}, "structure": {"cell": {"a": 9.177, "b": 5.326, "c": 6.467, "beta": 90.49}, "sites": [["Cu", "4i", 0.334, 0, 0.6647], ["Co", "2a", 0, 0, 0], ["F", "2d", 0, 0.5, 0.5], ["F", "4f", 0.25, 0.25, 0.5], ["F", "4i", 0.1714, 0, 0.8357], ["F", "8j", 0.08, 0.2518, 0.1676]], "relaxed_in": "r²SCAN+U (U = 2.3 eV on Co)", "starting_structure": "a calculated one, made by putting other elements into a structure from the Materials Project or the Crystallography Open Database and relaxing it with the learned potential PET-OMat"}, "ground_state": {"method": "r²SCAN+U", "program": "dft", "energy_above_hull_meV_per_atom": 36, "magnetic_order": "antiferromagnetic"}, "notes_on_the_results": {"notes": ["Where the gap without exact exchange is narrow or closed, as it is here, HSE06's electronic permittivity can be far off.", "The structure's stability wasn't tested in HSE06. In r²SCAN+U a vibration at Γ is imaginary, at 137i cm⁻¹.", "The remaining notes are on the crystal's structure and ground state.", "The crystal's structure is within 0.1 Å of space group P-3m1.", "The crystal's relaxation began in space group P-3m1 with 12 atoms in the primitive cell, and didn't keep that symmetry.", "The crystal has moments on Cu, which has no U, and in our tests on such compounds the gap in r²SCAN+U was typically a third of HSE06's."]}, "run_times": {"this_property": ["HSE06 single point (24 atoms, 32 k-points, spin-polarised): 6.3 min on 16 vCPUs (AMD EPYC).", "HSE06 DFPT permittivity and Born charges with their ground state (24 atoms, 32 k-points, further k-points of its own for the field's response, spin-polarised): 20 min on 32 vCPUs (Intel Xeon).", "Together these used 12 vCPU-hours."]}}